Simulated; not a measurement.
{"film": "amorphous In–Ga oxide (In:Ga = 1:2)", "defect": "one added H", "method": "Plane-wave PAW DFT in VASP 6.6.1, with the potentials In_d, Ga_d_GW, Zn, O and H, at 450 eV, in a periodic amorphous cell of about 72 metal atoms, made self-consistent at the one k-point (¼, ¼, ¼). Each run begins with a rough one in PBEsol, which in a charged cell gives a BRMIX warning, as it starts from neutral atoms. Every run is a single point at a structure that r²SCAN relaxed in our DFT code, in a cell that a learned potential had quenched. A defect's structure is a minimum from a search about one site. It needn't be the lowest there, nor its charge the stable one. The cell has one defect for about 100 O, and a uniform background cancels any charge. Its O are matched to the perfect film's by the least movement, which also names any vacant site, and a distance from the defect is from the nearest of that site and its H. r²SCAN and LAK are meta-GGAs, and HSE06 is a screened hybrid. A quadrupole coupling, as NMR sees it, is C_Q = eQV_zz/h, where V_zz is the largest principal value in size of the electric field gradient at the nucleus, with the atoms at rest and no spin. η is that tensor's asymmetry, from 0 to 1, and near 1 the sign of C_Q means little. Q is 2.85783 for ²H, −25.58 for ¹⁷O, 772 for ¹¹⁵In, 107 for ⁷¹Ga and 122 for ⁶⁷Zn, in mb (Pyykkö, Mol. Phys. 116, 1328, 2018), the last good to 8%. The cores are frozen, so their polarisation is left out. The atoms described are any H, any hydroxyl's O, the nearest metal to any H on metal and, where electrons are trapped, the nearby metal or pair of metals whose spheres gain most s electrons in r²SCAN. Beside an H, those must also match the metals that hold the electrons in our DFT code. If that leaves no O or no metal, the most changed one is added, which is that within 4 Å whose 1s level the defect moves most, up or down. In, Ga and Zn count as bonded to O within 2.65, 2.35 and 2.5 Å, and to H within 2.45, 2.2 and 2.25, and H to O within 1.3.", "film's_making": "The film is modelled by 8 cubic, periodic and stoichiometric cells of 180 atoms, with no surface and no hydrogen of their own. A learned potential cooled each from a melt, at 10 K/ps from 1,900 to 700 K, at no pressure. r²SCAN relaxed the cells to zero pressure, though a cube keeps a shear stress of about 1 GPa, and aged them: it put a vacancy (neutral, and +2) or a proton at each O, or a hydride beside each metal atom, relaxed, undid that and relaxed again, and kept any form that was over 0.04 eV lower with no O–O or metal–metal bond. A wider search can still find lower ones. A sputtered or ALD film isn't made so, and its structure may differ.", "known_errors": "Against PySCF's r²SCAN with all electrons in 11 small molecules, the gradients at In, Ga and Zn were on average 10 to 12% too small with the usual potentials, and 2 to 4% with semicore ones, which free the next s and p shells. With either they were about 4% too small at O, and 3% too large at H. In four cells of amorphous InGaZnO₄, semicore potentials raised In's by 10%, Ga's by 9% and Zn's by 4%. No value here is corrected for that. In five defects' cells with the usual potentials, a cutoff of 600 eV or four k-points moved an element's in r²SCAN by under 1% on average. No larger cell was tried, and no second code has repeated a film.", "lab_check": "Against seven measured couplings of Zn, Ga and O in crystalline oxides and hydroxides, r²SCAN's median miss was 20%, which misses our bar of 15%, LAK's 20% and HSE06's 18%. r²SCAN's were 20 to 26% too small at three Ga, 43% at the one Zn, and up to 17% too large at three O. With semicore potentials, which we tried afterwards, its median miss was 18%. We found none at In or H, or in a film.", "series": "Quadrupole couplings: added H atoms in amorphous In–Ga oxide (In:Ga = 1:2)", "cell": {"name": "cell 3, site 99", "atoms_with_no_defect": "In24 Ga48 O108", "side_Å": 12.97, "film's_density_g/cm³": 5.82}, "charge": "−1", "hydrogen_is": "a hydroxyl", "atoms_within_4_Å_of_the_defect_or_described_below,_by_their_numbers_in_this_cell,_xyz_in_Å": "H 180: 0.00 0.00 0.00; O 92: -0.82 -0.39 -0.35; Ga 45: -1.92 -0.29 1.33; O 176: 0.60 0.83 2.19; O 75: 1.94 1.46 0.05; O 133: 1.25 -1.49 -1.67; O 99: -0.40 1.54 -2.06; Ga 62: 0.64 0.03 -2.53; O 174: -2.03 1.52 0.67; In 19: -0.50 -2.56 -0.52; O 151: -0.85 -1.96 1.64; Ga 59: -2.15 1.47 -1.22; In 3: 0.42 2.65 1.12; O 142: 2.18 -1.41 1.40; Ga 32: 2.42 0.48 1.63; Ga 55: 0.89 -2.28 2.36; O 110: -1.98 -2.05 -1.98; O 74: -3.54 -1.11 0.56; O 139: 2.28 0.83 -2.92; Ga 61: 2.91 1.92 -1.54; O 134: -2.14 -0.12 3.23; Ga 30: 0.15 3.33 -1.98; O 169: -0.33 3.91 -0.36; O 140: -3.48 0.29 -1.94; In 12: 0.75 -4.94 -0.43", "about_this_form": ["Its H is bonded as at charge +1, and metals nearby trap the two further electrons. Except in Ga-rich films with no In, such forms nearly always lie over their site's form at +1 in HSE06, even with the Fermi level at the conduction edge.", "The film doesn't go back once this defect is undone, so its changes include a lasting rearrangement."], "nuclei": [{"nucleus": "²H of atom 180", "is": "a hydroxyl's H", "neighbours_(and_how_many_O_each_metal_has)": "nearest O at 0.973 and 2.42 Å; its O has Ga at 2.01 Å (5 O), In at 2.20 Å (6 O)", "C_Q_MHz": {"r²SCAN": 0.277, "LAK": 0.277, "HSE06": 0.279}, "η": {"r²SCAN": 0.02, "LAK": 0.02, "HSE06": 0.02}}, {"nucleus": "¹⁷O of atom 92", "is": "a hydroxyl's O", "neighbours_(and_how_many_O_each_metal_has)": "Ga at 2.01 Å (5 O), In at 2.20 Å (6 O); H at 0.973 Å", "from_the_defect_Å": 0.97, "in_the_perfect_film": "Ga at 1.85 Å (4 O), In at 2.09 Å (6 O), Ga at 2.13 Å (5 O), In at 2.62 Å (6 O)", "moved_from_there_Å": 2.1, "in_the_perfect_film_in_r²SCAN": {"C_Q_MHz": 4.61, "η": 0.52}, "C_Q_MHz": {"r²SCAN": -6.73, "LAK": -7.1, "HSE06": -6.66}, "η": {"r²SCAN": 0.3, "LAK": 0.28, "HSE06": 0.3}}, {"nucleus": "¹¹⁵In of atom 12", "is": "a metal with a share of the trapped electrons", "neighbours": "O at 2.09, 2.22, 2.28 and 2.32 Å; nearest metal In at 2.69 Å", "from_the_defect_Å": 5.01, "in_the_perfect_film": "O at 2.01, 2.05, 2.10, 2.20, 2.23 and 2.59 Å; nearest metal In at 3.07 Å", "moved_from_there_Å": 0.25, "s_electrons_gained_in_r²SCAN": 0.15, "in_the_perfect_film_in_r²SCAN": {"C_Q_MHz": -231, "η": 0.99}, "C_Q_MHz": {"r²SCAN": -363, "LAK": -375, "HSE06": -383}, "η": {"r²SCAN": 0.44, "LAK": 0.43, "HSE06": 0.43}}, {"nucleus": "¹¹⁵In of atom 19", "is": "a metal with a share of the trapped electrons", "neighbours": "O at 2.14, 2.20, 2.28, 2.34, 2.53 and 2.62 Å; nearest metal In at 2.69 Å", "from_the_defect_Å": 2.66, "in_the_perfect_film": "O at 2.06, 2.06, 2.09, 2.30, 2.31 and 2.36 Å; nearest metal In at 3.07 Å", "moved_from_there_Å": 0.17, "s_electrons_gained_in_r²SCAN": 0.09, "in_the_perfect_film_in_r²SCAN": {"C_Q_MHz": -287, "η": 0.88}, "C_Q_MHz": {"r²SCAN": -328, "LAK": -339, "HSE06": -347}, "η": {"r²SCAN": 0.42, "LAK": 0.4, "HSE06": 0.41}}], "other_atoms_within_4_Å": {"columns": "the atom (and its neighbours), its distance from the defect in Å, C_Q in MHz in the perfect film in r²SCAN, the same here in r²SCAN, LAK and HSE06, and η here in r²SCAN", "rows": ["Ga 45 (5 O, was 4 O) 2.35 -14.8 18.8 19.0 19.4 0.54", "O 176 (In2Ga) 2.42 5.21 3.93 3.65 4.11 0.23", "O 75 (InGa2) 2.43 4.61 4.28 4.02 4.46 0.47", "O 133 (InGa2) 2.56 6.17 5.75 5.34 5.96 0.70", "O 99 (Ga3) 2.60 6.25 6.07 5.74 6.26 0.19", "Ga 62 (4 O) 2.61 16.7 20.6 20.7 21.1 0.46", "O 174 (Ga3, was InGa2) 2.62 4.97 4.34 4.13 4.49 0.81", "O 151 (In2Ga2, was In2Ga) 2.70 5.43 -4.30 -4.19 -4.34 0.78", "Ga 59 (4 O) 2.87 22.6 -11.8 -11.9 -12.4 0.90", "In 3 (5 O, was 6 O) 2.90 400 384 381 404 0.46", "O 142 (Ga3) 2.95 5.64 5.19 4.89 5.36 0.70", "Ga 32 (5 O) 2.96 -18.0 15.2 15.2 15.7 0.87", "Ga 55 (4 O, was 5 O) 3.40 -17.5 19.9 20.0 20.6 0.60", "O 110 (InGa2) 3.47 4.59 6.13 5.83 6.32 0.29", "O 74 (Ga3) 3.75 7.03 7.12 6.78 7.29 0.31", "O 139 (Ga3) 3.80 4.51 4.62 4.30 4.84 0.31", "Ga 61 (5 O) 3.81 12.9 11.6 11.7 12.0 0.86", "O 134 (In3Ga) 3.88 -1.91 -1.96 -1.94 -1.96 0.67", "Ga 30 (4 O) 3.88 -18.3 -16.4 -16.4 -16.9 0.57", "O 169 (In2Ga) 3.94 5.56 5.23 4.91 5.43 0.30", "O 140 (InGa2) 3.99 6.10 6.08 5.70 6.31 0.45"]}, "run_times": ["r²SCAN ground state, with core levels and field gradients, in VASP, 2 runs (180 to 181 atoms): 654 to 1,068 s each on 16 vCPUs (Intel Xeon).", "LAK ground state, with core levels and field gradients, in VASP (181 atoms): 958 s on 16 vCPUs (AMD EPYC).", "HSE06 ground state, with core levels and field gradients, in VASP (181 atoms): 3,498 s on 16 vCPUs (Intel Xeon)."]}